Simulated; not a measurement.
{"formula": "CsRbTl2Cl8", "space_group": "I-4", "property": "orbital make-up of the electronic states", "method": {"name": "r²SCAN+rVV10, with Löwdin's projections of the states", "program": "our DFT code", "known_error": "In our tests on 61 crystals, our DFT code and VASP agreed within 0.05 eV on a centre and 1 point on a share nine times in ten, but another choice of orbitals often changes a share by 10 to 60% of itself, and typically moves a centre by 0.1 eV, or by 0.3 for an early metal's d and 0.7 for a metal's p."}, "notes": ["Our DFT code projects the states on free atoms' orbitals, made orthogonal by Löwdin's method, and our own script averages over energy, so counts and shares are approximate.", "A shell's centre is the mean energy of the middle 80% of its filled states, over all its element's atoms, and its marks are the means around their 10% and 90% points. Its count includes its share of the bonds, so a formally empty shell has one too.", "Energies are from the valence-band top, and states are counted down to −17 eV. A shell may have gaps between its marks, so its centre is a mean and needn't be a level. Weight in a distant band can pull a mark far out, and the centre too.", "The shares of the highest filled and the lowest empty state are means over any states that are degenerate with them. Those within 0.3 eV can differ, since a flatter band nearby can outweigh that state.", "The rest of the states lies in shells that aren't named, such as most elements' outer s, or in no orbital, as between the atoms. Most metals' empty p shells aren't projected on, so their neighbours' counts and shares take in part of that weight.", "The empty d shell of Cs isn't projected on, so the other atoms' shares take in part of that weight.", "These states are calculated without spin–orbit coupling, which would split Cs 5p, Rb 4p and Tl 6p.", "The remaining notes are on the crystal's structure and ground state.", "The gap of a halide in r²SCAN+rVV10 is typically 25 to 35% too narrow, by our tests."], "values": {"filled_shells": {"Cs 5p": {"electrons_per_atom": 6.0, "centre_eV": -5.4, "lower_mark_eV": -5.5, "upper_mark_eV": -4.6}, "Rb 4p": {"electrons_per_atom": 6.0, "centre_eV": -8.09, "lower_mark_eV": -8.1, "upper_mark_eV": -8.1}, "Tl 6s": {"electrons_per_atom": 1.0, "centre_eV": -5.58, "lower_mark_eV": -13.6, "upper_mark_eV": -4.5}, "Tl 6p": {"electrons_per_atom": 1.3, "centre_eV": null, "lower_mark_eV": null, "upper_mark_eV": -1.6}, "Cl 3p": {"electrons_per_atom": 5.5, "centre_eV": -0.83, "lower_mark_eV": -2.6, "upper_mark_eV": -0.1}}, "shares_within_0.3_eV_of_the_valence_band_top_percent": {"Cl 3p": 98, "the rest": 2}, "shares_within_0.3_eV_of_the_conduction_band_bottom_percent": {"Cl 3p": 44, "Tl 6s": 41, "the rest": 15}, "shares_of_the_highest_filled_state_percent": {"Cl 3p": 99, "the rest": 1}, "shares_of_the_lowest_empty_state_percent": {"Cl 3p": 40, "Tl 6s": 38, "the rest": 22}}, "structure": {"cell": {"a": 7.209, "c": 15.446}, "sites": [["Cs", "2a", 0, 0, 0], ["Rb", "2c", 0, 0.5, 0.25], ["Tl", "2b", 0, 0, 0.5], ["Tl", "2d", 0, 0.5, 0.75], ["Cl", "8g", 0.1581, 0.2328, 0.4102], ["Cl", "8g", 0.1736, 0.7286, 0.8356]], "relaxed_in": "r²SCAN+rVV10", "starting_structure": "a calculated one from the Alexandria database"}, "ground_state": {"method": "r²SCAN+rVV10", "program": "our DFT code", "energy_above_hull_meV_per_atom": 35, "magnetic_order": "none"}, "notes_on_the_results": {"notes": ["Part of Tl 6p lies far down, among the s bands, which pull its lower mark down to −13.6 eV, and can pull its centre too, which comes out at −5.65 eV, so neither is given as a value.", "The highest energy at which Cs 5p holds most of the states is −5.31 eV, and the next band begins 0.40 eV above that. The highest energy at which Rb 4p holds most of the states is −8.06 eV, and the next band begins 2.55 eV above that."]}, "run_times": {"this_property": ["Our DFT code, r²SCAN+rVV10 single point with density of states (12 atoms, 4×4×4 k-mesh, 9×9×9 k-mesh for the density of states): 46 s on 16 vCPUs (Intel Xeon)."]}}